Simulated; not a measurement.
{"formula": "KLiN2H4S2O6", "space_group": "P2_1", "property": "spin–orbit splittings at the band edges", "method": {"name": "r²SCAN with spin–orbit coupling", "program": "dft", "known_error": "In our tests on 11 semiconductors with no atom heavier than tellurium, r²SCAN's split-off energies were typically 5% under the measured ones (in Carrier and Wei, arXiv:cond-mat/0403409), while its gaps are usually too narrow, and its spin splittings have had only one test against measurement (Sakano et al., arXiv:1205.3005)."}, "notes": ["The bands, and so the gap, were made self-consistent with spin–orbit coupling, with no atom moved.", "Coordinates of k are in the reciprocal axes of the conventional cell.", "The remaining notes are on the crystal's structure and ground state.", "The gap in r²SCAN is typically 20 to 30% too narrow, by our tests."], "values": {"r²SCAN_gap_without_the_coupling_eV": 6.16, "r²SCAN_gap_with_the_coupling_eV": 6.16, "valence_top_at": "zone-boundary point k = (0.5, 0, 0)", "conduction_bottom_at": "Γ", "valence_spin_splitting_meV": 0, "valence_spin_splitting_coefficient_α_eV_Å": "under 0.05", "conduction_spin_splitting_meV": 0, "conduction_spin_splitting_coefficient_α_eV_Å": "under 0.05"}, "structure": {"cell": {"a": 5.18, "b": 8.461, "c": 8.836, "beta": 105.15}, "sites": [["K", "2a", 0.2039, 0, 0.0379], ["Li", "2a", 0.0979, 0.6892, 0.6581], ["N", "2a", 0.4128, 0.3092, 0.7375], ["N", "2a", 0.4462, 0.4518, 0.4266], ["H", "2a", 0.3268, 0.5476, 0.4291], ["H", "2a", 0.3569, 0.9827, 0.5408], ["H", "2a", 0.46, 0.3397, 0.6356], ["H", "2a", 0.4897, 0.2011, 0.7771], ["S", "2a", 0.0857, 0.308, 0.7055], ["S", "2a", 0.3608, 0.3701, 0.25], ["O", "2a", 0.0022, 0.4734, 0.6789], ["O", "2a", 0.0339, 0.7116, 0.4337], ["O", "2a", 0.0334, 0.243, 0.8465], ["O", "2a", 0.0777, 0.3307, 0.2264], ["O", "2a", 0.4033, 0.4822, 0.1333], ["O", "2a", 0.4727, 0.7288, 0.738]], "relaxed_in": "r²SCAN", "starting_structure": "a measured one from the Crystallography Open Database"}, "ground_state": {"method": "r²SCAN", "program": "dft", "energy_above_hull_meV_per_atom": 74, "magnetic_order": "none"}, "notes_on_the_results": {"notes": ["Without the coupling, neither edge is a threefold level that lies clear of the other bands, so no split-off energy is given.", "Spins at the valence edge: the band's two branches lie within 1 meV of each other. Near the zone-boundary point k = (0.5, 0, 0) they have no splitting that is linear in k, or one with a coefficient under 0.05 eV Å.", "Spins at the conduction edge: the band's two branches lie within 1 meV of each other. Near Γ they have no splitting that is linear in k, or one with a coefficient under 0.05 eV Å."]}, "run_times": {"this_property": ["r²SCAN+SOC single point with band energies (32 atoms, 24 k-points, with a search for the band edges over many further k-points): 2.2 min on 16 vCPUs (AMD EPYC)."]}}